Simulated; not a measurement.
{"formula": "Li7W5O16", "space_group": "P1", "property": "relaxed structure and formation energy", "method": {"name": "r²SCAN+U (U = 3 eV on W)", "program": "dft", "known_error": "On oxides and halides with a U in our tests, it missed measured formation enthalpies by 0.03 eV per atom and volumes by 1% on average. Its competing phases and elements may have used any of our builds. Put on one zero, their energies agreed within 0.13 meV per atom in nine of ten, but about one magnetic run in fifty ended in another state."}, "notes": ["The values with spin–orbit coupling rest on a further run, with no atom moved and the spins started along c. All the others leave it out.", "The hull is built from a list of measured and predicted phases of these elements, in the same method. Most of those were relaxed by a learned potential and then loosely by DFT, which in a few left the potential's cell as it was.", "The energies of the metals with a U, and of O₂, F₂ and Cl₂, each have a shift that is fitted to measured formation enthalpies.", "A label such as Li1 counts that element's sites, in the structure's order.", "The formation energy is relative to bcc Li, W's fitted energy and O₂'s fitted energy.", "Its gap is called direct or indirect in the zone of the magnetic cell, which is twice as large as the crystal's primitive cell and folds its bands.", "The formation energy isn't corrected for spin–orbit coupling.", "The gap in r²SCAN+U may be too narrow, but a U on Mo or W can also open a gap in a crystal that is really a metal.", "The magnetic orders were compared without spin–orbit coupling, which is strong on W, and can change which is lowest.", "r²SCAN+U can choose the wrong magnetic order, or give one to a crystal that really has none.", "A U can give moments to a compound with one d electron that really has none, as it does the metal SrVO₃, and VO₂, whose ions really pair."], "caution": "Some of these results are doubtful; see the notes after them.", "values": {"formation_energy_eV_per_atom": -2.229, "energy_above_hull_meV_per_atom": 57, "band_gap_eV": 1.7, "gap_is_direct": true, "least_direct_gap_eV": 1.7, "density_g_per_cm3": 6.94, "volume_Å3_per_atom": 10.46, "magnetic_order": "antiferromagnetic", "kind_of_order_is_decided_in_this_method": true, "net_moment_μB_per_formula_unit": 0.0, "band_gap_with_spin_orbit_eV": 1.65, "dimensions_of_bonding": 3, "is_polar": true, "nearest_neighbours_Å": {"W–O": 1.76, "Li–O": 1.83}, "neighbours": {"Li1, Li3 and Li6": "6 O at 1.91 to 2.26 Å [LiO₆ octahedron, uneven bonds, angles 75 to 108°]", "Li2": "4 O (2 at 1.91, 1 at 1.92 and 1 at 1.93 Å) [LiO₄, with angles of 97 to 119°]", "Li4": "6 O (3 at 1.87 to 2.03 and 3 at 2.66 to 2.71 Å) and 1 Li at 2.62 Å [1 more O at 3.02 Å]", "Li5": "4 O at 1.83 to 2.04 Å [LiO₄ tetrahedron, uneven bonds, angles 97 to 118°]", "Li7": "4 O at 1.94 to 2.04 Å [LiO₄ tetrahedron, angles 106 to 113°]", "W1": "6 O at 1.76 to 2.19 Å [WO₆ octahedron, uneven bonds, angles 73 to 102°]", "W2": "6 O at 1.96 to 2.15 Å and 1 W at 2.66 Å [WO₆ octahedron, angles 77 to 100°]", "W3": "6 O (4 at 1.84 to 1.97 and 2 at 2.21 to 2.22 Å) [WO₆ octahedron, uneven bonds, angles 81 to 101°]", "W4": "6 O at 1.91 to 2.11 Å and 1 W at 2.66 Å [WO₆ octahedron, uneven bonds, angles 79 to 98°]", "W5": "6 O at 1.78 to 2.10 Å [WO₆ octahedron, uneven bonds, angles 77 to 99°]", "O1": "3 Li (1 at 1.93, 1 at 2.09 and 1 at 2.67 Å) and 2 W at 1.96 and 2.05 Å", "O2 and O10": "2 Li at 1.96 to 2.26 Å and 2 W at 1.91 to 2.05 Å", "O3, O11 and O14": "1 W at 1.76 to 1.84 Å and 3 Li at 1.92 to 2.26 Å", "O4 and O12": "2 W (1 at 1.84 to 1.85 and 1 at 2.21 to 2.22 Å) and 2 Li at 1.99 to 2.13 Å", "O5, O6 and O15": "2 W at 1.91 to 2.10 Å and 2 Li at 1.83 to 2.11 Å", "O7": "1 W at 1.84 Å and 3 Li (1 at 1.87, 1 at 1.95 and 1 at 1.97 Å)", "O8 and O13": "3 Li (1 at 1.91, 1 at 2.18 to 2.23 and 1 at 2.66 to 2.71 Å) and 2 W at 1.96 to 2.05 Å", "O9": "3 W (1 at 2.03, 1 at 2.10 and 1 at 2.15 Å)", "O16": "1 Li at 1.98 Å and 3 W (1 at 2.08, 1 at 2.11 and 1 at 2.19 Å)"}, "shortest_distances_of_other_pairs_Å": {"Li–W": 2.88}, "lowest_mixture_of_other_formulas": [{"formula": "Li2WO4", "space_group": "I4_1/amd", "share_of_atoms": 0.875, "formation_energy_eV_per_atom": -2.369, "structure_is_from": "the Materials Project"}, {"formula": "WO2", "space_group": "P4_2/mnm", "share_of_atoms": 0.107, "formation_energy_eV_per_atom": -1.988, "structure_is_from": "the Materials Project"}, {"formula": "W", "share_of_atoms": 0.018}], "energy_above_that_mixture_meV_per_atom": 57}, "structure": {"cell": {"a": 5.919, "b": 5.897, "c": 9.767, "alpha": 90.95, "beta": 88.95, "gamma": 120.8}, "sites": [["Li", "1a", 0, 0, 0], ["Li", "1a", 0.0087, 0.5069, 0.1898], ["Li", "1a", 0.1784, 0.3143, 0.5199], ["Li", "1a", 0.2741, 0.2503, 0.2638], ["Li", "1a", 0.3404, 0.171, 0.7864], ["Li", "1a", 0.5188, 0.5126, 0.0013], ["Li", "1a", 0.6618, 0.8359, 0.7045], ["W", "1a", 0.0137, 0.5, 0.7928], ["W", "1a", 0.1543, 0.7942, 0.5024], ["W", "1a", 0.5122, 0.9967, 0.0231], ["W", "1a", 0.6985, 0.3369, 0.5031], ["W", "1a", 0.7022, 0.8249, 0.2711], ["O", "1a", 0.0328, 0.4798, 0.3856], ["O", "1a", 0.0184, 0.9784, 0.3874], ["O", "1a", 0.1592, 0.3369, 0.8681], ["O", "1a", 0.1703, 0.8177, 0.8848], ["O", "1a", 0.2852, 0.6514, 0.6435], ["O", "1a", 0.3483, 0.1478, 0.5993], ["O", "1a", 0.345, 0.1683, 0.089], ["O", "1a", 0.3772, 0.7018, 0.1514], ["O", "1a", 0.5313, -0.0136, 0.4005], ["O", "1a", 0.5566, 0.5022, 0.3958], ["O", "1a", 0.6498, 0.854, 0.9026], ["O", "1a", 0.6867, 0.3336, 0.8786], ["O", "1a", 0.8139, 0.1371, 0.1481], ["O", "1a", 0.8205, 0.6826, 0.1486], ["O", "1a", 0.8447, 0.216, 0.6364], ["O", "1a", 0.8495, 0.652, 0.6465]], "relaxed_in": "r²SCAN+U (U = 3 eV on W)", "before_relaxation": {"source": "a calculated one from the Materials Project", "space_group": "P1", "cell": {"a": 6.044, "b": 6.053, "c": 9.921, "alpha": 90.16, "beta": 90.03, "gamma": 119.48}, "sites": [["Li", "1a", 0, 0, 0], ["Li", "1a", 0.0105, 0.5045, 0.1887], ["Li", "1a", 0.173, 0.3337, 0.5031], ["Li", "1a", 0.3202, 0.1858, 0.2672], ["Li", "1a", 0.3388, 0.1797, 0.7855], ["Li", "1a", 0.5144, 0.5135, 0.0008], ["Li", "1a", 0.6627, 0.8422, 0.7008], ["W", "1a", 0.0127, 0.5066, 0.782], ["W", "1a", 0.1658, 0.8267, 0.5002], ["W", "1a", 0.5144, 1, 0.0099], ["W", "1a", 0.6789, 0.3365, 0.5001], ["W", "1a", 0.6959, 0.832, 0.2632], ["O", "1a", 0.0067, 0.4979, 0.3915], ["O", "1a", 0.0149, 0.9955, 0.3794], ["O", "1a", 0.1619, 0.3444, 0.8599], ["O", "1a", 0.172, 0.8196, 0.8768], ["O", "1a", 0.287, 0.6614, 0.6393], ["O", "1a", 0.3427, 0.1682, 0.599], ["O", "1a", 0.3468, 0.1691, 0.0804], ["O", "1a", 0.3755, 0.7103, 0.1432], ["O", "1a", 0.522, 0.0087, 0.3872], ["O", "1a", 0.5429, 0.5094, 0.3896], ["O", "1a", 0.6578, 0.8537, 0.8972], ["O", "1a", 0.6929, 0.3366, 0.8737], ["O", "1a", 0.8097, 0.1401, 0.1411], ["O", "1a", 0.8203, 0.6863, 0.1472], ["O", "1a", 0.8399, 0.2197, 0.6317], ["O", "1a", 0.8446, 0.6486, 0.6354]]}}, "notes_on_the_results": {"notes": ["DFT reaches this structure both by itself and after a learned potential has taken the relaxation's first steps. No distortion of lower symmetry was looked for, except any that an order of spins or orbitals brings, so the crystal may be unstable against one.", "The crystal's relaxation moved far from the starting structure.", "Through its 4 to 6 O, each Li shares faces with 0 to 2 Li, edges with 0 to 4 Li and 0 to 5 W, and corners with 0 to 5 Li (Li–O–Li 110 to 138°) and 2 to 8 W. Through its 6 O, each W shares edges with 1 to 5 Li and 1 to 3 W, and corners with 5 to 10 Li and 2 to 4 W (W–O–W 129 to 137°).", "No other structure of this formula was found to lie lower.", "The lowest calculated mixture of competing phases rests on the fitted energy of W, with which that metal's compounds are usually off by 0.1 eV for each of its atoms, and seldom by over 0.3. Alloys and other metal-rich compounds of W are left out in r²SCAN+U, and one of them might lower the mixture.", "Occupations of the d shells' natural orbitals, out of 1 for each spin, with U = 3 eV on W: W1, majority 0.40, 0.39, 0.36, 0.33 × 2 and minority 0.40, 0.39, 0.34, 0.33, 0.32; W2, majority 0.93, 0.72, 0.36, 0.32, 0.25 and minority 0.35, 0.34, 0.30, 0.22, 0.16; W3, majority 0.97, 0.40, 0.35, 0.34, 0.32 and minority 0.37, 0.32, 0.31, 0.30, 0.15; W4, majority 0.84, 0.38, 0.33, 0.31, 0.27 and minority 0.50, 0.37, 0.33, 0.29, 0.25. Other sites are left out.", "The electrons with a U may settle in several states, and this is the lowest that a search found in this cell.", "A U works against bonds between atoms of Mo or W, and favours moments in their place: in our tests with r²SCAN, it removed the pairs of MoO₂'s measured structure, and took the real La₂Mo₂O₇ from 9 to 67 meV per atom above the hull. This crystal has such bonds, so its energy above the hull is probably too high. Here such atoms have moments and lie near enough to bond, so those moments, the structure and any gap may be false."]}, "run_times": {"relaxation_and_ground_state": ["The learned potential PET-MAD, first guess at the structure, which DFT may not use (28 atoms): 20 s on 4 vCPUs (Intel Xeon).", "r²SCAN+U single point, 38 runs: from 10 s (28 atoms, 24 k-points, light settings) to 2.8 min (28 atoms, 75 k-points, spin-polarised, light settings) on 4 vCPUs, summing to 38 min.", "r²SCAN+U single point, 53 runs (spin-polarised): from 10 s (28 atoms, 24 k-points, light settings) to 6.0 min (56 atoms, 96 k-points) on 16 vCPUs, summing to 46 min.", "r²SCAN+U single point, 13 runs (spin-polarised, light settings): from 4 s (28 atoms, 75 k-points) to 6 s (56 atoms, 40 k-points) on one H100 GPU, summing to 59 s.", "r²SCAN+U search for the lowest filling of the orbitals, 4 runs (spin-polarised, light settings): from 30 s (56 atoms, 4 k-points) to 4.0 min (28 atoms, 12 k-points) on 4 vCPUs, summing to 9.0 min.", "r²SCAN+U relaxation, 19 runs: from 29 s (28 atoms, 24 k-points, spin-polarised, 11 steps) to 12 min (56 atoms, 72 k-points, spin-polarised, 16 steps) on 16 vCPUs, summing to 56 min.", "r²SCAN+U relaxation, 6 runs: from 7 s (28 atoms, 32 k-points, spin-polarised, 11 steps) to 14 s (56 atoms, 18 k-points, spin-polarised, 20 steps) on one H100 GPU, summing to 61 s.", "r²SCAN+U relaxation, 4 runs (28 atoms, 32 k-points): from 1.8 min (spin-polarised, 10 steps) to 4.0 min (spin-polarised, 11 steps) on 4 vCPUs, summing to 12 min.", "r²SCAN+U single point with band energies, 2 runs (56 atoms, 84 k-points, spin-polarised): 2.5 min (bands at 96 k-points) and 2.6 min (bands at 61 k-points) on 16 vCPUs (AMD EPYC).", "r²SCAN+U single point with band energies (56 atoms, 12 k-points, bands at 13 k-points, spin-polarised): 4 s on one H100 GPU.", "r²SCAN+U+SOC single point with band energies (56 atoms, 12 k-points, bands at 13 k-points): 6.9 min on 16 vCPUs (AMD EPYC).", "Together these used 35 vCPU-hours and 2.1 min of an H100."]}}